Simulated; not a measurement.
{"formula": "Li3TaO4", "space_group": "I4/mmm", "property": "effective masses", "method": {"name": "r²SCAN without spin–orbit coupling or phonons, as the bare bands' conductivity masses, averaged over each edge's carriers at 300 K", "program": "The DFT code and BoltzTraP2 26.3.1", "known_error": "In our tests against HSE06 with spin–orbit coupling, r²SCAN's mean masses were 8% off for the electrons of 12 semiconductors and 13% off for the holes of nine, which were mostly too light."}, "notes": ["A carrier's mass is the harmonic mean over directions.", "The distance to the next band is the least at one k-point, among the states within 0.1 eV of the edge.", "Coordinates of k are in the reciprocal axes of the conventional cell.", "The remaining notes are on the crystal's structure and ground state.", "The gap in r²SCAN is typically 20 to 30% too narrow, by our tests."], "caution": "Some of these results are doubtful; see the notes after them.", "structure": {"cell": {"a": 4.089, "c": 8.518}, "sites": [["Li", "2a", 0, 0, 0], ["Li", "4d", 0, 0.5, 0.25], ["Ta", "2b", 0, 0, 0.5], ["O", "4c", 0, 0.5, 0], ["O", "4e", 0, 0, 0.2749]], "relaxed_in": "r²SCAN", "starting_structure": "a calculated one from the Materials Project"}, "values": {"electron_mass_mₑ": 0.52, "electron_masses_by_direction_mₑ": {"in the ab plane": 0.35, "along c": 28}, "electron_density_of_states_mass_mₑ": 1.3, "effective_density_of_conduction_states_at_300_K_per_cm3": 3.8e+19, "conduction_bottom_at": "Γ", "distance_to_the_next_conduction_band_eV": 2.18, "hole_mass_mₑ": 1.9, "hole_masses_by_direction_mₑ": {"in the ab plane": 1.4, "along c": 8.6}, "hole_density_of_states_mass_mₑ": 6.2, "effective_density_of_valence_states_at_300_K_per_cm3": 3.8e+20, "valence_top_at": "near k = (0.5, 0.5, 0.18)", "distance_to_the_next_valence_band_eV": 0.0}, "ground_state": {"method": "r²SCAN", "program": "dft", "energy_above_hull_meV_per_atom": 60, "magnetic_order": "none"}, "notes_on_the_results": {"notes": ["HSE06 puts the valence top at zone-boundary point k = (0.5, 0.5, 0), so the holes' masses may differ from these.", "The remaining notes are on the crystal's structure and ground state.", "The crystal lies 60 meV per atom above another structure of this formula, a measured one (COD 2202041) in space group C2/c."]}, "run_times": {"this_property": ["r²SCAN single point with band energies, 7 runs (8 atoms, 128 k-points): from 6 s (bands at 1 k-point) to 14 s (bands at 320 k-points) on 4 vCPUs (AMD EPYC), summing to 68 s.", "BoltzTraP2, band interpolation and Boltzmann transport (8 atoms, 4 bands, 740 irreducible k-points): 43 s on 4 vCPUs (Intel Xeon).", "Together these used 7.4 vCPU-minutes."]}}